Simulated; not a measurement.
{"formula": "Sr2Pt3Al4Si", "space_group": "P-4m2", "property": "optical response and colour of a metal", "method": {"name": "r²SCAN", "program": "dft", "known_error": "In our tests on 21 metals, its reflectance near 633 nm missed the measured one by 4 percentage points in the median, but by 19 to 28 in copper, TiN and AuAl₂, and in an earlier test by 38 in VN."}, "notes": ["The spectrum is that of independent particles, without local fields or spin–orbit coupling. The free electrons' damping isn't calculated, but taken as 0.1 eV. The transitions between bands are smeared by 0.1 eV, and their lifetimes, which would smooth peaks and dips, are left out.", "A reflectance is a flat surface's at normal incidence, and the colour is that of its mirror reflection in daylight. They and ε are means over polarisations. The film is free-standing and has that mean ε, and the sunlight is AM1.5G. The sphere is far smaller than the wavelength, and a value for a range is a mean over photon energy.", "The lowest plasmon is taken as the first energy at which ε₁ rises through zero with an ε₂ under 2, or under 5 if that zero is sharp. The strongest peak of energy loss can lie far higher. Over 8 eV ε₁ often grazes zero, so the plasmon can be many eV wide, and another zero could have counted. Its energy hasn't been tested against measurement."], "values": {"unscreened_plasma_energy_of_free_electrons_eV": 4.91, "least_unscreened_plasma_energy_over_polarisations_eV": 2.25, "polarisation_of_plasmon_and_onset": "across c", "lowest_plasmon_eV": 14.18, "interband_onset_eV": null, "reflectance_percent": {"450 nm": 59, "550 nm": 69, "633 nm": 67, "650 nm": 66}, "permittivity_at_633_nm": {"ε1": -11, "ε2": 21}, "interband_ε2": {"0.5 eV": 74, "0.75 eV": 35, "1 eV": 32, "1.25 eV": 27, "1.5 eV": 19, "2 eV": 20, "3 eV": 5.6, "5 eV": 6.0}, "plasmonic_quality_−ε1/ε2_at_633_nm": 0.51, "colour_CIELAB": {"L*": 86, "a*": -5, "b*": 8, "C*": 9}, "sunlight_absorbed_by_an_opaque_piece_percent": 33, "daylight_through_a_10_nm_film_percent": 27, "width_of_hyperbolic_range_eV": 0.0, "absorption_of_a_small_sphere_in_water_um2_per_um3": {"400 to 700 nm": 26, "700 to 1350 nm": 4.8}, "mean_interband_ε2_from_800_to_2500_nm": 34}, "structure": {"cell": {"a": 4.325, "c": 10.547}, "sites": [["Sr", "2g", 0, 0.5, 0.2457], ["Pt", "1a", 0, 0, 0], ["Pt", "2g", 0, 0.5, 0.6268], ["Al", "1c", 0.5, 0.5, 0.5], ["Al", "1d", 0, 0, 0.5], ["Al", "2g", 0, 0.5, 0.8692], ["Si", "1b", 0.5, 0.5, 0]], "relaxed_in": "r²SCAN", "starting_structure": "a calculated one from the Alexandria database"}, "ground_state": {"method": "r²SCAN", "program": "dft", "energy_above_hull_meV_per_atom": 112, "magnetic_order": "none"}, "notes_on_the_results": {"notes": ["The free electrons' plasma energy is 4.91 eV (5.8 across c and 2.2 along c). The plasmon is given for light polarised across c, where the crystal conducts best. That polarisation's ε₁ first rises through zero at 6.85 eV, but with an ε₂ of 3.5 that is too damped to count as a plasmon. With such a loss a zero counts only if its width is under a fifth of its energy, and this one's width is 2.56 eV. The lowest zero that is sharp, or has little loss, is the plasmon at 14.18 eV.", "Up to 8 eV, the mean ε₂ of the transitions between bands has a local peak of 8.4 at 3.8 eV. For light polarised across c, the ε₂ of the transitions between bands is already over 1 at 0.3 eV, the lowest energy that is looked at, so no onset is given. A clear window, in which it stays under 1 just above the plasmon, is looked for only where the plasmon lies under 5 eV.", "At 633 nm, depending on the polarisation, it reflects 69% across c and 64% along c, a contrast of 5 points.", "Between 0.5 and 5 eV, a small sphere of it in water absorbs with its most prominent peak at 3.00 eV, where its cross-section for each volume is 56 μm² per μm³ and ε is −2.2 + 4.6i for the polarisation that absorbs most. By 5 eV that cross-section has risen further, to 77. The sphere's plasmon needs ε₁ near −3.5 and a small ε₂.", "From 3.17 eV to 4.60 eV, ε₁ is negative for one polarisation and positive for another, and that is the widest of several such stretches. But to count as hyperbolic it has to be larger in size than ε₂ in both, and no such range is 0.05 eV wide. Within that stretch it comes nearest at 3.23 eV, where ε is −1.3 + 6.3i across c and 0.89 + 4.7i along c."]}, "run_times": {"this_property": ["r²SCAN single point with independent-particle optics (10 atoms, 294 k-points, 147-point k-mesh for the optics, 132 bands, k·p interpolation between the k-points): 65 s on 4 vCPUs (AMD EPYC)."]}}